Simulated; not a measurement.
{"formula": "YPt2Zn3", "space_group": "P6/mmm", "property": "plasma frequency and Fermi velocity", "method": {"name": "r²SCAN", "program": "The DFT code and BoltzTraP2 26.3.1", "known_error": "In our tests on 28 metals, its plasma frequencies missed the measured ones by 13% in the median and were mostly too high, most of all in the magnets Fe and FeSn, at 1.7 and 2.6 times the measured."}, "notes": ["BoltzTraP2 interpolated the bands from 432 irreducible k-points. The sums over the Fermi surface are at 300 K, without spin–orbit coupling. The plasma frequency is Drude's, unscreened. All electrons are taken to have one mean free path λ, which isn't calculated. Correlations that make electrons heavier are left out."], "values": {"plasma_frequency_eV": 6.25, "rms_fermi_velocity_1e5_m_per_s": 7.57, "resistivity_times_mean_free_path_1e-16_ohm_m2": 10.3, "lowest_plasma_frequency_eV": 5.14, "highest_plasma_frequency_eV": 8.01, "resistivity_times_mean_free_path_along_best_axis_1e-16_ohm_m2": 6.92, "resistivity_times_mean_free_path_along_worst_axis_1e-16_ohm_m2": 13.7}, "structure": {"cell": {"a": 5.264, "c": 4.252}, "sites": [["Y", "1a", 0, 0, 0], ["Pt", "2c", "1/3", "2/3", 0], ["Zn", "3g", 0.5, 0, 0.5]], "relaxed_in": "r²SCAN", "starting_structure": "a calculated one from the Open Quantum Materials Database"}, "ground_state": {"method": "r²SCAN", "program": "dft", "energy_above_hull_meV_per_atom": 0, "magnetic_order": "none"}, "notes_on_the_results": {"notes": ["The plasma frequency is 5.14 eV in the ab plane and 8.01 along c, with a root mean square of 6.25. On their own k-mesh, these sums have 0.44 states per eV and atom at the Fermi level.", "The resistivity times λ is 13.7 × 10⁻¹⁶ Ω m² in the ab plane and 6.92 along c, with a harmonic mean of 10.3."]}, "run_times": {"this_property": ["r²SCAN single point with band energies, 4 runs (6 atoms, 576 k-points): from 11 s (bands at 72 k-points) to 23 s (bands at 320 k-points) on 4 vCPUs (AMD EPYC), summing to 71 s.", "r²SCAN single point with band energies (6 atoms, 576 k-points, bands at 432 k-points): 11 s on 16 vCPUs (AMD EPYC).", "BoltzTraP2, band interpolation and Boltzmann transport, 3 runs (6 atoms): from 7 s (3 bands, 72 irreducible k-points) to 10 s (4 bands, 432 irreducible k-points) on 4 vCPUs (AMD EPYC), summing to 24 s.", "Together these used 9.3 vCPU-minutes."]}}